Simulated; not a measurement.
{"series": "Monolayers with Bi on the site of a cation beside a vacancy on the site of an anion", "what_changes": "the host", "about": "These values are gathered from the members' own records, and the series may have further members that aren't given here. A pair of members is compared in the methods that have both. The methods disagree on it if two put it in opposite orders, each by more than any stated margin, and it's otherwise too close to tell if one is within that margin. Signs are counted likewise. A percentage is null where the mean size is within the margin. Agreement between methods doesn't show that they're right.", "quantities": [{"quantity": "the neutral defect's formation energy, with every element from its own phase, in eV", "methods_and_checks": ["Plane-wave DFT, of single defects or pairs in free-standing monolayers, in cells of 72 to 252 sites at Γ, with no spin–orbit coupling. Each charge's lowest shape and spin was searched for, and charged cells are corrected to a lone defect. HSE06, r²SCAN+rVV10 and rev-vdW-DF2 are relaxed on their own lattices. The screened hybrid, whose exact exchange follows the sheet's screening, is a single point on HSE06's structure. X_Y is X on a site of Y, v a vacancy, ad an adatom and i an interstitial. The levels missed their lab check, by about 15% of the gap against 12 that were measured on substrates, and ordered those no better than chance. HSE06's type of doping was right in 24 of 26 cases. No formation energy was checked against a measurement."], "members": [{"member": "Bi_B–v_N in h-BN", "note": "The defect bends or strains the whole cell, so its energies depend on the cell's size, and a substrate would change them.", "HSE06": 9.77, "r²SCAN+rVV10": 9.66, "rev-vdW-DF2": 9.32}, {"member": "Bi_In–v_Se in InSe", "HSE06": 3.28, "r²SCAN+rVV10": 3.24, "rev-vdW-DF2": 2.59}, {"member": "Bi_Sn–v_S in SnS₂", "HSE06": 2.28, "r²SCAN+rVV10": 2.44, "rev-vdW-DF2": 1.91}, {"member": "Bi_Sn–v_Se in SnSe₂", "note": "A carrier spreads over the cell, so this value depends on the cell's size. In r²SCAN+rVV10 it moves by +0.23 eV from Γ to the zone's boundary.", "HSE06": 1.56, "r²SCAN+rVV10": 1.65, "rev-vdW-DF2": 1.02}, {"member": "Bi_Ga–v_Se in GaSe", "HSE06": 3.72, "r²SCAN+rVV10": 3.63, "rev-vdW-DF2": 3.18}, {"member": "Bi_Sn–v_Se in SnSe", "HSE06": 2.29, "r²SCAN+rVV10": 2.26, "rev-vdW-DF2": 2.19}], "agreement": {"margin": 0.1, "all methods": {"on_each_member's_sign": {"agree": 6, "disagree": 0}, "on_each_pair's_order": {"agree": 14, "disagree": 1}}, "r²SCAN+rVV10 against HSE06": {"on_each_member's_sign": {"agree": 6, "disagree": 0}, "on_each_pair's_order": {"agree": 14, "disagree": 0, "too_close_to_tell": 1}, "mean_difference": -0.00333, "mean_absolute_difference_as_percent_of_the_mean_size": 2.3, "mean_absolute_difference_in_changes_between_members_as_percent_of_their_mean_size": 4.1}, "rev-vdW-DF2 against HSE06": {"on_each_member's_sign": {"agree": 6, "disagree": 0}, "on_each_pair's_order": {"agree": 14, "disagree": 0, "too_close_to_tell": 1}, "mean_difference": -0.448, "mean_absolute_difference_as_percent_of_the_mean_size": 11.7, "mean_absolute_difference_in_changes_between_members_as_percent_of_their_mean_size": 7.7}}}, {"quantity": "the (+1/0) level, in eV above the middle of each method's own gap", "methods_and_checks": ["Plane-wave DFT, of single defects or pairs in free-standing monolayers, in cells of 72 to 252 sites at Γ, with no spin–orbit coupling. Each charge's lowest shape and spin was searched for, and charged cells are corrected to a lone defect. HSE06, r²SCAN+rVV10 and rev-vdW-DF2 are relaxed on their own lattices. The screened hybrid, whose exact exchange follows the sheet's screening, is a single point on HSE06's structure. X_Y is X on a site of Y, v a vacancy, ad an adatom and i an interstitial. The levels missed their lab check, by about 15% of the gap against 12 that were measured on substrates, and ordered those no better than chance. HSE06's type of doping was right in 24 of 26 cases. No formation energy was checked against a measurement."], "members": [{"member": "Bi_B–v_N in h-BN", "note": "HSE06's gap is 5.67 eV.", "HSE06": -1.08, "screened hybrid": -0.96, "r²SCAN+rVV10": -1.39, "rev-vdW-DF2": -1.15}, {"member": "Bi_In–v_Se in InSe", "note": "HSE06's gap is 2.27 eV.", "HSE06": -0.49, "screened hybrid": -0.51, "r²SCAN+rVV10": -0.61, "rev-vdW-DF2": -0.48}, {"member": "Bi_Sn–v_S in SnS₂", "note": "HSE06's gap is 2.52 eV.", "HSE06": 0.59, "screened hybrid": 0.53, "r²SCAN+rVV10": 0.42, "rev-vdW-DF2": 0.36}, {"member": "Bi_Sn–v_Se in SnSe₂", "note": "HSE06's gap is 1.52 eV. A carrier spreads over the cell, so this is a shallow, band-like level whose depth is mostly set by the cell's size, above all in the screened hybrid. In r²SCAN+rVV10 it moves by +0.18 eV from Γ to the zone's boundary.", "HSE06": 0.43, "screened hybrid": 0.45, "r²SCAN+rVV10": 0.24, "rev-vdW-DF2": 0.06}, {"member": "Bi_Ga–v_Se in GaSe", "note": "HSE06's gap is 2.85 eV.", "HSE06": -0.73, "screened hybrid": -0.75, "r²SCAN+rVV10": -0.85, "rev-vdW-DF2": -0.58}, {"member": "Bi_Sn–v_Se in SnSe", "note": "HSE06's gap is 1.60 eV. In HSE06 the charge 0 is never the lowest (negative U).", "HSE06": -0.11, "screened hybrid": -0.18, "r²SCAN+rVV10": -0.24, "rev-vdW-DF2": -0.13}], "agreement": {"margin": 0.1, "all methods": {"on_each_member's_sign": {"agree": 5, "disagree": 0, "too_close_to_tell": 1}, "on_each_pair's_order": {"agree": 13, "disagree": 0, "too_close_to_tell": 2}}, "screened hybrid against HSE06": {"on_each_member's_sign": {"agree": 6, "disagree": 0}, "on_each_pair's_order": {"agree": 14, "disagree": 0, "too_close_to_tell": 1}, "mean_difference": -0.005, "mean_absolute_difference_as_percent_of_the_mean_size": 9.0, "mean_absolute_difference_in_changes_between_members_as_percent_of_their_mean_size": 9.7}, "r²SCAN+rVV10 against HSE06": {"on_each_member's_sign": {"agree": 6, "disagree": 0}, "on_each_pair's_order": {"agree": 15, "disagree": 0}, "mean_difference": -0.173, "mean_absolute_difference_as_percent_of_the_mean_size": 30.3, "mean_absolute_difference_in_changes_between_members_as_percent_of_their_mean_size": 9.8}, "rev-vdW-DF2 against HSE06": {"on_each_member's_sign": {"agree": 5, "disagree": 0, "too_close_to_tell": 1}, "on_each_pair's_order": {"agree": 14, "disagree": 0, "too_close_to_tell": 1}, "mean_difference": -0.0883, "mean_absolute_difference_as_percent_of_the_mean_size": 24.8, "mean_absolute_difference_in_changes_between_members_as_percent_of_their_mean_size": 27.6}}}, {"quantity": "the (0/-1) level, in eV above the middle of each method's own gap", "methods_and_checks": ["Plane-wave DFT, of single defects or pairs in free-standing monolayers, in cells of 72 to 252 sites at Γ, with no spin–orbit coupling. Each charge's lowest shape and spin was searched for, and charged cells are corrected to a lone defect. HSE06, r²SCAN+rVV10 and rev-vdW-DF2 are relaxed on their own lattices. The screened hybrid, whose exact exchange follows the sheet's screening, is a single point on HSE06's structure. X_Y is X on a site of Y, v a vacancy, ad an adatom and i an interstitial. The levels missed their lab check, by about 15% of the gap against 12 that were measured on substrates, and ordered those no better than chance. HSE06's type of doping was right in 24 of 26 cases. No formation energy was checked against a measurement."], "members": [{"member": "Bi_B–v_N in h-BN", "note": "HSE06's gap is 5.67 eV.", "HSE06": 0.95, "screened hybrid": 1.21, "r²SCAN+rVV10": 0.72, "rev-vdW-DF2": 0.8}, {"member": "Bi_In–v_Se in InSe", "note": "HSE06's gap is 2.27 eV.", "HSE06": 0.62, "screened hybrid": 0.55, "r²SCAN+rVV10": 0.57, "rev-vdW-DF2": 0.78}, {"member": "Bi_Sn–v_S in SnS₂", "note": "HSE06's gap is 2.52 eV.", "HSE06": 0.83, "screened hybrid": 0.87, "r²SCAN+rVV10": 0.81, "rev-vdW-DF2": 0.69}, {"member": "Bi_Sn–v_Se in SnSe₂", "note": "HSE06's gap is 1.52 eV. A carrier spreads over the cell at one of the two charges, so this value depends on the cell's size. In r²SCAN+rVV10 it moves by -0.07 eV from Γ to the zone's boundary.", "HSE06": 0.74, "screened hybrid": 0.7, "r²SCAN+rVV10": 0.75}, {"member": "Bi_Ga–v_Se in GaSe", "note": "HSE06's gap is 2.85 eV.", "HSE06": 0.22, "screened hybrid": 0.13, "r²SCAN+rVV10": 0.11, "rev-vdW-DF2": 0.34}, {"member": "Bi_Sn–v_Se in SnSe", "note": "HSE06's gap is 1.60 eV. At the charge -1 the same atoms were 0.5 eV lower as another defect, in r²SCAN+rVV10's rough search, though against the neutral state the counted one then gained most of that in the main cell. In HSE06 the charge 0 is never the lowest (negative U).", "HSE06": -0.19, "screened hybrid": -0.21, "r²SCAN+rVV10": -0.18, "rev-vdW-DF2": -0.14}], "agreement": {"margin": 0.1, "all methods": {"on_each_member's_sign": {"agree": 6, "disagree": 0}, "on_each_pair's_order": {"agree": 10, "disagree": 0, "too_close_to_tell": 5}}, "screened hybrid against HSE06": {"on_each_member's_sign": {"agree": 6, "disagree": 0}, "on_each_pair's_order": {"agree": 14, "disagree": 0, "too_close_to_tell": 1}, "mean_difference": 0.0133, "mean_absolute_difference_as_percent_of_the_mean_size": 14.6, "mean_absolute_difference_in_changes_between_members_as_percent_of_their_mean_size": 27.5}, "r²SCAN+rVV10 against HSE06": {"on_each_member's_sign": {"agree": 6, "disagree": 0}, "on_each_pair's_order": {"agree": 12, "disagree": 0, "too_close_to_tell": 3}, "mean_difference": -0.065, "mean_absolute_difference_as_percent_of_the_mean_size": 12.1, "mean_absolute_difference_in_changes_between_members_as_percent_of_their_mean_size": 20.8}, "rev-vdW-DF2 against HSE06": {"on_each_member's_sign": {"agree": 5, "disagree": 0}, "on_each_pair's_order": {"agree": 8, "disagree": 0, "too_close_to_tell": 2}, "mean_difference": 0.008, "mean_absolute_difference_as_percent_of_the_mean_size": 22.1, "mean_absolute_difference_in_changes_between_members_as_percent_of_their_mean_size": 30.4}}}]}